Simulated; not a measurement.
{"series": "Ir(EtCp)(cod)* → Ir(cyclo[C(CHCH3)CHCHCHCH])(cod)* + H* (EtCp is ethylcyclopentadienyl, C7H9) (cod is 1,5-cyclooctadiene, C8H12), on the clean faces of conductors", "what_changes": "the face", "about": "These values are gathered from the members' own records, and the series may have further members that aren't given here. A pair of members is compared in the methods that have both. The methods disagree on it if two put it in opposite orders, each by more than any stated margin, and it's otherwise too close to tell if one is within that margin. Signs are counted likewise. A percentage is null where the mean size is within the margin. Agreement between methods doesn't show that they're right.", "quantities": [{"quantity": "the reaction's energy, in eV", "methods_and_checks": ["Plane-wave PAW DFT. rev-vdW-DF2 made the structures and vibrations, from starts that learned potentials proposed, and r²SCAN+rVV10, optB88-vdW and RPBE are single points on those structures. optB88-vdW is close kin to rev-vdW-DF2, so their agreement shows little, and RPBE has no dispersion, so it binds large fragments too weakly. A star marks what is adsorbed. Each fragment is alone in its cell on a clean face, where a film that grows is crowded and rough. Energies are electronic, with no zero-point energy unless they say so. Against 9 binding energies of H, O and small molecules on Ru, Rh and Ir, derived from measurements, the mean absolute error was 0.33 eV (29% of the mean size) in rev-vdW-DF2, 0.49 (43%) in r²SCAN+rVV10, 0.33 (29%) in optB88-vdW and 0.29 (25%) in RPBE. In rev-vdW-DF2, all of them were too strong. RPBE's error is mostly that of NH₃ and two alkanes, which it binds too weakly or not at all. In rev-vdW-DF2, 7 differences between them of over 0.2 eV (0.61 on average) were 25% off, and 100% had the right sign. So rev-vdW-DF2 missed our pass mark (0.2 eV and 25%, with differences under 50% off and 85% right in sign). Trends between faces are barely tested. No measured case had a halogen, a precursor or a large ligand, or was on Mo or a compound. In all 26 whole reactions that were checked against tabulated enthalpies (of metal halides, carbonyls and RuO₄), all four methods put the way from the gaseous precursor to the film too far uphill, by a mean 1.6 to 1.9 eV a molecule (47% to 57% of the mean size). Their spread doesn't show this error, and how it's shared among the steps is unknown."], "members": [{"member": "Ir(111)", "note": "Ir(EtCp)(cod)* is taken as it lands from the gas, with no full bond from its Ir to the slab. A form with one may be much lower, and may be the one in which it lands on another face. Ir(cyclo[C(CHCH3)CHCHCHCH])(cod)* has a ring that lies on the slab, and holds its Ir by only one carbon, so it's well on the way to splitting.", "rev-vdW-DF2": -2.92, "r²SCAN+rVV10": -3.35, "optB88-vdW": -2.7, "RPBE": -1.21}, {"member": "Ir(211)", "note": "Ir(EtCp)(cod)* has a ring that lies on the slab, and holds its Ir by only one carbon, so it's well on the way to splitting. Ir(cyclo[C(CHCH3)CHCHCHCH])(cod)* has a ring that lies on the slab, and holds its Ir by only one carbon, so it's well on the way to splitting.", "rev-vdW-DF2": -1.11, "r²SCAN+rVV10": -1.17, "optB88-vdW": -1.12, "RPBE": -1.41}, {"member": "IrAl(110)", "note": "Ir(EtCp)(cod)* is taken as it lands from the gas, with no full bond from its Ir to the slab. A form with one may be much lower, and may be the one in which it lands on another face. Ir(cyclo[C(CHCH3)CHCHCHCH])(cod)* has a ring that lies on the slab, and holds its Ir by only one carbon, so it's well on the way to splitting.", "rev-vdW-DF2": -1.44, "r²SCAN+rVV10": -1.74, "optB88-vdW": -1.17, "RPBE": -0.08}, {"member": "IrSi(011)", "note": "Ir(EtCp)(cod)* is taken as it lands from the gas, with no full bond from its Ir to the slab. A form with one may be much lower, and may be the one in which it lands on another face.", "rev-vdW-DF2": -1.13, "r²SCAN+rVV10": -1.54, "optB88-vdW": -0.88, "RPBE": -0.43}], "agreement": {"margin": 0.05, "all methods but RPBE": {"on_each_member's_sign": {"agree": 4, "disagree": 0}, "on_each_pair's_order": {"agree": 4, "disagree": 1, "too_close_to_tell": 1}}, "all methods": {"on_each_member's_sign": {"agree": 4, "disagree": 0}, "on_each_pair's_order": {"agree": 2, "disagree": 4}}, "r²SCAN+rVV10 against rev-vdW-DF2": {"on_each_member's_sign": {"agree": 4, "disagree": 0}, "on_each_pair's_order": {"agree": 5, "disagree": 0, "too_close_to_tell": 1}, "mean_difference": -0.3, "mean_absolute_difference_as_percent_of_the_mean_size": 18.2, "mean_absolute_difference_in_changes_between_members_as_percent_of_their_mean_size": 21.3}, "optB88-vdW against rev-vdW-DF2": {"on_each_member's_sign": {"agree": 4, "disagree": 0}, "on_each_pair's_order": {"agree": 4, "disagree": 0, "too_close_to_tell": 2}, "mean_difference": 0.182, "mean_absolute_difference_as_percent_of_the_mean_size": 11.4, "mean_absolute_difference_in_changes_between_members_as_percent_of_their_mean_size": 15.2}, "RPBE against rev-vdW-DF2": {"on_each_member's_sign": {"agree": 4, "disagree": 0}, "on_each_pair's_order": {"agree": 2, "disagree": 3, "too_close_to_tell": 1}, "mean_difference": 0.867, "mean_absolute_difference_as_percent_of_the_mean_size": 61.7, "mean_absolute_difference_in_changes_between_members_as_percent_of_their_mean_size": 116.6}}}, {"quantity": "the barrier, as the rise from the reactants to the highest of them, the top and the products, in eV", "methods_and_checks": ["Plane-wave PAW DFT. rev-vdW-DF2 made the structures and vibrations, from starts that learned potentials proposed, and r²SCAN+rVV10, optB88-vdW and RPBE are single points on those structures. optB88-vdW is close kin to rev-vdW-DF2, so their agreement shows little, and RPBE has no dispersion, so it binds large fragments too weakly. A star marks what is adsorbed. Each fragment is alone in its cell on a clean face, where a film that grows is crowded and rough. Energies are electronic, with no zero-point energy unless they say so. Against 15 barriers of small molecules on Ru, Rh, Ir and NiAl, derived from measurements (three are those of functionals that match molecular beams, one of them RPBE), the mean absolute error was 0.41 eV (46% of the mean size) in rev-vdW-DF2, 0.50 (55%) in r²SCAN+rVV10, 0.35 (39%) in optB88-vdW and 0.16 (18%) in RPBE. On average rev-vdW-DF2 put the 7 from the gas 0.56 eV (77%) too low, the 5 splittings on the surface 0.29 eV (31%) too low and the 3 recombinations 0.28 eV (22%) too high. In rev-vdW-DF2, 29 differences between them of over 0.2 eV (0.87 on average) were 58% off, and 86% had the right sign. So rev-vdW-DF2 missed our pass mark (0.2 eV and 25%, with differences under 50% off and 85% right in sign). RPBE met it. Trends between faces are barely tested. No measured case had a halogen, a precursor or a large ligand, or was on Mo or a silicide. In all 26 whole reactions that were checked against tabulated enthalpies (of metal halides, carbonyls and RuO₄), all four methods put the way from the gaseous precursor to the film too far uphill, by a mean 1.6 to 1.9 eV a molecule (47% to 57% of the mean size). Their spread doesn't show this error, and how it's shared among the steps is unknown."], "members": [{"member": "Ir(111)", "note": "Ir(EtCp)(cod)* is taken as it lands from the gas, with no full bond from its Ir to the slab. A form with one may be much lower, and may be the one in which it lands on another face. Ir(cyclo[C(CHCH3)CHCHCHCH])(cod)* has a ring that lies on the slab, and holds its Ir by only one carbon, so it's well on the way to splitting.", "rev-vdW-DF2": 0.54, "r²SCAN+rVV10": 0.43, "optB88-vdW": 0.67, "RPBE": 1.11}, {"member": "Ir(211)", "note": "Ir(EtCp)(cod)* has a ring that lies on the slab, and holds its Ir by only one carbon, so it's well on the way to splitting. Ir(cyclo[C(CHCH3)CHCHCHCH])(cod)* has a ring that lies on the slab, and holds its Ir by only one carbon, so it's well on the way to splitting.", "rev-vdW-DF2": 0.73, "r²SCAN+rVV10": 0.7, "optB88-vdW": 0.81, "RPBE": 0.81}, {"member": "IrAl(110)", "note": "Ir(EtCp)(cod)* is taken as it lands from the gas, with no full bond from its Ir to the slab. A form with one may be much lower, and may be the one in which it lands on another face. Ir(cyclo[C(CHCH3)CHCHCHCH])(cod)* has a ring that lies on the slab, and holds its Ir by only one carbon, so it's well on the way to splitting.", "rev-vdW-DF2": 0.72, "r²SCAN+rVV10": 0.6, "optB88-vdW": 0.92, "RPBE": 0.92}, {"member": "IrSi(011)", "note": "Ir(EtCp)(cod)* is taken as it lands from the gas, with no full bond from its Ir to the slab. A form with one may be much lower, and may be the one in which it lands on another face. ", "rev-vdW-DF2": 1.02, "r²SCAN+rVV10": 1.06, "optB88-vdW": 1.07, "RPBE": 0.35}], "agreement": {"margin": 0.05, "all methods but RPBE": {"on_each_member's_sign": {"agree": 4, "disagree": 0}, "on_each_pair's_order": {"agree": 5, "disagree": 1}}, "all methods": {"on_each_member's_sign": {"agree": 4, "disagree": 0}, "on_each_pair's_order": {"agree": 0, "disagree": 6}}, "r²SCAN+rVV10 against rev-vdW-DF2": {"on_each_member's_sign": {"agree": 4, "disagree": 0}, "on_each_pair's_order": {"agree": 5, "disagree": 0, "too_close_to_tell": 1}, "mean_difference": -0.055, "mean_absolute_difference_as_percent_of_the_mean_size": 10.0, "mean_absolute_difference_in_changes_between_members_as_percent_of_their_mean_size": 38.6}, "optB88-vdW against rev-vdW-DF2": {"on_each_member's_sign": {"agree": 4, "disagree": 0}, "on_each_pair's_order": {"agree": 5, "disagree": 0, "too_close_to_tell": 1}, "mean_difference": 0.115, "mean_absolute_difference_as_percent_of_the_mean_size": 15.3, "mean_absolute_difference_in_changes_between_members_as_percent_of_their_mean_size": 34.5}, "RPBE against rev-vdW-DF2": {"on_each_member's_sign": {"agree": 4, "disagree": 0}, "on_each_pair's_order": {"agree": 0, "disagree": 5, "too_close_to_tell": 1}, "mean_difference": 0.045, "mean_absolute_difference_as_percent_of_the_mean_size": 50.5, "mean_absolute_difference_in_changes_between_members_as_percent_of_their_mean_size": 264.8}}}]}